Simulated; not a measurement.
{"formula": "SrC2", "space_group": "I4/mmm", "property": "relaxed structure and ground state", "method": {"name": "BLYP", "program": "dft", "in_general": "The crystal is relaxed with density functional theory in a plane-wave PAW code, using BLYP, a GGA functional, with spin. DFT starts from a learned potential's guess (PET-MAD or PET-OMat) where that lies near the starting structure, and from the starting structure too where the guess goes far. A few collinear magnetic orders are tried wherever a moment survives, and the relaxation keeps the starting symmetry unless such an order lowers it. All this is at 0 K, for perfectly ordered crystals, without zero-point energy, spin–orbit coupling, a Hubbard U or long-range dispersion forces."}, "structure": {"cell": {"a": 4.194, "c": 6.846}, "sites": [["Sr", "2a", 0, 0, 0], ["C", "4e", 0, 0, 0.4082]], "relaxed_in": "BLYP", "starting_structure": "a calculated one from the Materials Project", "before_relaxation": {"space_group": "I4/mmm", "cell": {"a": 4.098, "c": 6.813}, "sites": [["Sr", "2a", 0, 0, 0], ["C", "4e", 0, 0, 0.4079]]}}, "values": {"volume_Å3_per_atom": 20.07, "density_g_per_cm3": 3.08, "formation_energy_eV_per_atom": -0.201, "band_gap_eV": 2.01, "least_direct_gap_eV": 2.73, "magnetic_order": "none"}, "notes_on_the_results": {"notes": ["Relaxed SrC₂: space group I4/mmm, 3 atoms in the primitive cell, 20.07 Å³ per atom, 3.08 g/cm³", "Neighbours: Sr has 10 C (2 at 2.79 and 8 at 3.03 Å). C has 1 C at 1.26 Å and 5 Sr (1 at 2.79 and 4 at 3.03 Å).", "Formation energy: −0.201 eV per atom, from fcc Sr (space group Fm-3m) and graphite (space group P6_3/mmc).", "Magnetism: no moments survive from a start with parallel spins.", "Band gap (BLYP): 2.01 eV, indirect, from a point near k = (0, 0, 0.75) to the zone-boundary point k = (0.5, 0.5, 0). The least direct gap is 2.73 eV, at the zone-boundary point k = (0.5, 0.5, 0). Here k is in the reciprocal axes of the conventional cell."]}, "run_times": {"this_calculation": ["BLYP single point, 2 runs (3 atoms): 3 s (600 k-points) and 4 s (144 k-points, spin-polarised) on 4 vCPUs (Intel Xeon).", "BLYP relaxation (3 atoms, 144 k-points, 7 steps): 4 s on 4 vCPUs (Intel Xeon).", "BLYP single point with band energies, 2 runs (3 atoms, 144 k-points): 1 s (bands at 10 k-points) and 2 s (bands at 91 k-points) on 4 vCPUs (Intel Xeon).", "Together these used 56 vCPU-seconds."]}}